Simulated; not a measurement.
{"formula": "V3Cr3B4", "space_group": "Amm2", "property": "electric field gradients and quadrupole couplings", "method": {"name": "r²SCAN", "program": "dft", "known_error": "In our tests on 74 crystals, 83 quadrupole couplings of various elements lay typically 10% from the measured ones, and within 25% four times in five, though small ones can be far off."}, "notes": ["The gradients are for atoms at rest. Vzz is the tensor's principal value of largest size. A coupling is the size of eQVzz/h, for the isotope's tabulated quadrupole moment Q (Stone, IAEA, INDC(NDS)-0833, 2021). A site's number counts its element's sites in the structure's order.", "The remaining notes are on the crystal's structure and ground state.", "r²SCAN puts the magnetic metals Cr, Fe and Co too low in energy beside many of their compounds, so one that has been made can seem unstable, most of all where that element is among its competing phases."], "structure": {"cell": {"a": 2.917, "b": 7.94, "c": 7.996}, "sites": [["V", "2a", 0, 0, 0], ["V", "4e", 0.5, 0.2486, 0.4271], ["Cr", "2a", 0, 0, 0.3572], ["Cr", "4d", 0, 0.1764, 0.6772], ["B", "2b", 0.5, 0, 0.5654], ["B", "2b", 0.5, 0, 0.7886], ["B", "4e", 0.5, 0.1137, 0.1788]], "relaxed_in": "r²SCAN", "starting_structure": "a calculated one from the Alexandria database"}, "values": {"sites": {"V1": {"Vzz_1e21_V_per_m2": -1.82, "asymmetry": 0.57, "isotope": "51V", "quadrupole_coupling_size_MHz": 2.29, "highest_NQR_line_MHz": 0.474}, "V2": {"Vzz_1e21_V_per_m2": -0.3, "asymmetry": 0.73, "isotope": "51V", "quadrupole_coupling_size_MHz": 0.374, "highest_NQR_line_MHz": 0.076}, "Cr1": {"Vzz_1e21_V_per_m2": -0.45, "asymmetry": 0.24, "isotope": "53Cr", "quadrupole_coupling_size_MHz": 1.63, "highest_NQR_line_MHz": 0.82}, "Cr2": {"Vzz_1e21_V_per_m2": -1.71, "asymmetry": 0.33, "isotope": "53Cr", "quadrupole_coupling_size_MHz": 6.19, "highest_NQR_line_MHz": 3.15}, "B1": {"Vzz_1e21_V_per_m2": 0.3, "asymmetry": 0.4, "Vzz_axis": "along a", "isotope": "11B", "quadrupole_coupling_size_MHz": 0.293, "highest_NQR_line_MHz": 0.151}, "B2": {"Vzz_1e21_V_per_m2": 0.28, "asymmetry": 0.06, "Vzz_axis": "along a", "isotope": "11B", "quadrupole_coupling_size_MHz": 0.279, "highest_NQR_line_MHz": 0.14}, "B3": {"Vzz_1e21_V_per_m2": -0.33, "asymmetry": 0.72, "Vzz_axis": "at 69° to its shortest bond (to B)", "isotope": "11B", "quadrupole_coupling_size_MHz": 0.321, "highest_NQR_line_MHz": 0.174}}}, "ground_state": {"method": "r²SCAN", "program": "dft", "energy_above_hull_meV_per_atom": 90, "magnetic_order": "none"}, "notes_on_the_results": {"notes": ["By Löwdin's projections, B1's p orbital along the axis of Vzz holds 0.88 electrons, and the two across it 0.91 each on average; B2's p orbital along the axis of Vzz holds 0.89 electrons, and the two across it 0.93 each on average; B3's p orbital along the axis of Vzz holds 0.95 electrons, and the two across it 0.89 each on average. These counts move charge from anions to cations, so they compare only between sites with like neighbours, and to about 0.03 electron. In our tests an imbalance of under 0.2 electron followed the gradient poorly.", "At V1, V2, Cr1 and Cr2, a coarser mesh of k-points may change the gradient by up to a quarter, or by 0.04 × 10²¹ V/m² where it is small."]}, "run_times": {"this_property": ["r²SCAN single point with electric field gradients, 2 runs (10 atoms): 20 s (2,016 k-points) and 38 s (4,352 k-points) on 16 vCPUs (AMD EPYC).", "r²SCAN single point (10 atoms, 1,000 k-points): 47 s on 4 vCPUs (AMD EPYC).", "Together these used 19 vCPU-minutes."]}}